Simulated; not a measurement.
{"formula": "RbCrP2Se2S5", "space_group": "C2", "property": "orbital make-up of the electronic states", "method": {"name": "r²SCAN+rVV10, with Löwdin's projections of the states", "program": "our DFT code", "known_error": "In our tests on 61 crystals, our DFT code and VASP agreed within 0.05 eV on a centre and 1 point on a share nine times in ten, but another choice of orbitals often changes a share by 10 to 60% of itself, and typically moves a centre by 0.1 eV, or by 0.3 for an early metal's d and 0.7 for a metal's p."}, "notes": ["Our DFT code projects the states on free atoms' orbitals, made orthogonal by Löwdin's method, and our own script averages over energy, so counts and shares are approximate.", "A shell's centre is the mean energy of the middle 80% of its filled states, over all its element's atoms, and its marks are the means around their 10% and 90% points. Its count includes its share of the bonds, so a formally empty shell has one too.", "Energies are from the valence-band top, and states are counted down to −17 eV. A shell may have gaps between its marks, so its centre is a mean and needn't be a level. Weight in a distant band can pull a mark far out, and the centre too.", "The shares of the highest filled and the lowest empty state are means over any states that are degenerate with them. Those within 0.3 eV can differ, since a flatter band nearby can outweigh that state.", "The rest of the states lies in shells that aren't named, such as most elements' outer s, or in no orbital, as between the atoms. Most metals' empty p shells aren't projected on, so their neighbours' counts and shares take in part of that weight.", "These states are calculated without spin–orbit coupling, which would split Rb 4p and Se 4p.", "The remaining notes are on the crystal's structure and ground state.", "Without a U, the gap in r²SCAN+rVV10 of a compound with moments on an open d shell can be several times too narrow.", "r²SCAN+rVV10 can choose the wrong magnetic order, or give one to a crystal that really has none."], "values": {"filled_shells": {"Rb 4p": {"electrons_per_atom": 6.0, "centre_eV": -10.36, "lower_mark_eV": -10.4, "upper_mark_eV": -10.3}, "Cr 3d": {"electrons_per_atom": 4.7, "centre_eV": -1.85, "lower_mark_eV": -4.7, "upper_mark_eV": -0.4}, "P 3p": {"electrons_per_atom": 2.9, "centre_eV": null, "lower_mark_eV": null, "upper_mark_eV": -3.7}, "Se 4p": {"electrons_per_atom": 4.5, "centre_eV": -2.19, "lower_mark_eV": -5.6, "upper_mark_eV": -0.4}, "S 3p": {"electrons_per_atom": 4.6, "centre_eV": -2.76, "lower_mark_eV": -6.5, "upper_mark_eV": -0.7}}, "shares_within_0.3_eV_of_the_valence_band_top_percent": {"Se 4p": 43, "S 3p": 30, "Cr 3d": 22, "P 3p": 1, "the rest": 3}, "shares_within_0.3_eV_of_the_conduction_band_bottom_percent": {"Cr 3d": 47, "S 3p": 21, "Se 4p": 16, "P 3p": 5, "the rest": 13}, "shares_of_the_highest_filled_state_percent": {"Se 4p": 58, "S 3p": 20, "Cr 3d": 18, "the rest": 4}, "shares_of_the_lowest_empty_state_percent": {"Cr 3d": 52, "S 3p": 25, "Se 4p": 7, "P 3p": 5, "the rest": 11}}, "structure": {"cell": {"a": 8.713, "b": 9.748, "c": 6.515, "beta": 96.7}, "sites": [["Rb", "2a", 0, 0, 0], ["Cr", "2b", 0, 0.6148, 0.5], ["P", "4c", 0.1988, 0.2718, 0.5776], ["Se", "4c", 0.1614, 0.6403, 0.2032], ["S", "2b", 0, 0.1438, 0.5], ["S", "4c", 0.1436, 0.446, 0.7181], ["S", "4c", 0.1788, 0.7847, 0.6667]], "relaxed_in": "r²SCAN+rVV10", "starting_structure": "a calculated one from the Open Quantum Materials Database"}, "ground_state": {"method": "r²SCAN+rVV10", "program": "our DFT code", "energy_above_hull_meV_per_atom": 5, "magnetic_order": "antiferromagnetic"}, "notes_on_the_results": {"notes": ["Part of P 3p lies far down, among the s bands, which pull its lower mark down to −13.4 eV, and can pull its centre too, which comes out at −7.57 eV, so neither is given as a value.", "The highest energy at which Rb 4p holds most of the states is −10.30 eV, and the next band begins 0.80 eV above that."]}, "run_times": {"this_property": ["Our DFT code, r²SCAN+rVV10 single point with density of states (22 atoms, 36 k-points, 378-point k-mesh for the density of states, spin-polarised): 3.5 min on 16 vCPUs (Intel Xeon)."]}}